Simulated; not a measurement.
{"formula": "Y4ScZn", "space_group": "P4/mmm", "property": "a calculation that gave no result", "of": {"calculation": "magnetocrystalline anisotropy", "settings": {"functional": "r2SCAN", "self-consistent": false}}, "method": {"name": "magnetocrystalline anisotropy, for the crystal as relaxed in r²SCAN", "program": "dft"}, "notes": ["The remaining notes are on the crystal's structure and ground state.", "r²SCAN can give a metal moments that are too large, or that the real one lacks, and can choose the wrong order."], "structure": {"cell": {"a": 3.601, "c": 13.18}, "sites": [["Y", "2g", 0, 0, 0.3656], ["Y", "2h", 0.5, 0.5, 0.1745], ["Sc", "1a", 0, 0, 0], ["Zn", "1d", 0.5, 0.5, 0.5]], "relaxed_in": "r²SCAN", "starting_structure": "a calculated one from the Alexandria database"}, "ground_state": {"method": "r²SCAN", "program": "dft", "energy_above_hull_meV_per_atom": 63, "magnetic_order": "antiferromagnetic"}, "notes_on_the_results": {"notes": ["The anisotropy is not settled, since the spins' response to spin–orbit coupling could not be solved."]}, "run_times": {"this_calculation": ["r²SCAN single point with force-theorem magnetic anisotropy, stopped by an error, 2 runs (12 atoms, 100 k-points, spin-polarised): 83 s to 1.7 min each on 16 vCPUs (AMD EPYC)."]}}